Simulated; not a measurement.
{"material": "amorphous B₀.₆Mg₀.₄O₁.₃ on 4H-SiC", "family": "amorphous insulators on GaN and silicon carbide", "design": {"channel": "4H-SiC", "host": "B", "guest": "Mg", "share": 0.4, "nitrogen": 0}, "what": "one cell of amorphous B₀.₆Mg₀.₄O₁.₃", "formula": "Mg23B34O74", "method": "Quenched from the melt with the learned potential PET-MAD, which also gave the vibrations, and relaxed with its cell in r²SCAN (our DFT code). The gap with vibrations is from one snapshot, so its difference from the gap at rest is noisy. A gap is at Γ. It passes over one filled level for every 20 anions, and up to as many empty ones that are spread over fewer than ten atoms. The optical permittivity is from r²SCAN in VASP.", "check_against_measurements": {"summary": "Barriers for holes were compared with 18 photoemission values from three groups, mostly of simple oxides on GaN. A change of insulator within one group's values was 0.63 eV off, against 1.03 eV for predicting no change, but among the metal oxides alone it was hardly better than predicting no change. Barriers for electrons failed the same check (1.6 eV off, no better than no change), and oxynitrides, the interface's own dipole and the other properties are unchecked.", "properties": {"barrier for holes": {"bar": "missed, with an error in a change of 0.63 eV, where 0.5 was allowed and predicting no change gives 1.03", "least_change_taken_as_resolved": "0.65 eV"}}, "failed": {"barrier for electrons": "an error in a change of 1.63 eV, against a bar of 0.50 and 1.60 for predicting no change"}}, "known_limit": "Against 12 measured cases on GaN and SiC, ten of this method's conduction edges were within about 0.8 eV, as often high as low. MgO's was about 3 eV too low, and that of an oxide of Al and Ti 1.5 eV too high. So a change in the barrier for electrons between insulators was no better than predicting none.", "caveats": ["By our own rule, a cell is partly crystallised if its cations' strongest Bragg peak is over half a perfect crystal's. Glassy ones have 0.15 to 0.4 of it, and some lie between.", "The hybrid's gaps of these glasses can miss those of real films by about 2 eV either way. Silica's is 9.9 eV against a measured 8.9 (Afanas'ev and Stesmans, 2000), and MgO's barriers on GaN are 2.3 eV for holes and 0.1 for electrons, against a measured 1.2 and 2.8 (Supardan and colleagues, 2019)."], "quench_ps": 14.1, "partly_crystallised": false, "density_g_cm3": 1.961, "optical_permittivity_zz": 2.11, "gap_ev": {"r2scan": 4.826, "hse06": 5.874, "dielectric_dependent_pbe0": 8.818, "dielectric_dependent_pbe0_with_vibrations": 8.281}, "cations": {"B": {"anions_around": 2.971, "median_bond_angstrom": 1.377}, "Mg": {"anions_around": 4.783, "median_bond_angstrom": 2.025}}, "largest_force_left_ev_angstrom": 0.048, "structure_from_learned_potential": {"lattice_angstrom": [[12.25, 0.0, 0.0], [0.0, 12.25, 0.0], [0.0, 0.0, 12.25]], "sites_fractional": [["Mg", 0.9348, 0.4247, 0.47], ["O", 0.2501, 0.2706, 0.6406], ["B", 0.4867, 0.1355, 0.2778], ["Mg", 0.1506, 0.3315, 0.526], ["O", 0.7502, 0.2984, 0.2304], ["O", 0.4703, 0.5145, 0.9804], ["B", 0.2606, 0.6666, 0.8317], ["O", 0.0176, 0.3975, 0.6048], ["O", 0.1844, 0.6261, 0.3453], ["O", 0.614, 0.6362, 0.2447], ["Mg", 0.6772, 0.9822, 0.3914], ["Mg", 0.9382, 0.9492, 0.4381], ["B", 0.1036, 0.5571, 0.7834], ["O", 0.4849, 0.1675, 0.5431], ["O", 0.4766, 0.7317, 0.8135], ["O", 0.6858, 0.1699, 0.0867], ["B", 0.2638, 0.3008, 0.1205], ["B", 0.5038, 0.9342, 0.3092], ["O", 0.864, 0.0293, 0.1399], ["O", 0.4903, 0.6295, 0.6518], ["Mg", 0.7595, 0.8556, 0.5952], ["Mg", 0.8605, 0.2206, 0.326], ["B", 0.5745, 0.5097, 0.9359], ["O", 0.1373, 0.4513, 0.7582], ["Mg", 0.7752, 0.4297, 0.0065], ["Mg", 0.6981, 0.6464, 0.1056], ["B", 0.3027, 0.2928, 0.7265], ["O", 0.0146, 0.7171, 0.3039], ["O", 0.2932, 0.9772, 0.1095], ["O", 0.0749, 0.4649, 0.1686], ["B", 0.7233, 0.8255, 0.0308], ["B", 0.7263, 0.4105, 0.225], ["O", 0.5153, 0.3351, 0.4473], ["O", 0.0064, 0.5631, 0.724], ["B", 0.6039, 0.2143, 0.0202], ["O", 0.7157, 0.7481, 0.485], ["O", 0.2396, 0.5638, 0.0971], ["O", 0.9542, 0.1062, 0.3999], ["O", 0.8888, 0.1087, 0.6373], ["B", 0.8226, 0.7349, 0.4584], ["O", 0.6359, 0.5021, 0.6191], ["O", 0.894, 0.8063, 0.5033], ["O", 0.0163, 0.5484, 0.4027], ["O", 0.4203, 0.198, 0.3578], ["O", 0.7327, 0.1105, 0.8453], ["Mg", 0.5963, 0.7105, 0.3875], ["B", 0.0554, 0.9463, 0.9705], ["Mg", 0.4677, 0.3574, 0.9116], ["O", 0.0618, 0.8678, 0.0493], ["O", 0.7247, 0.9233, 0.9762], ["Mg", 0.8121, 0.0516, 0.9793], ["B", 0.5732, 0.5358, 0.2592], ["B", 0.8026, 0.0218, 0.2355], ["O", 0.9614, 0.0017, 0.9421], ["B", 0.3771, 0.0001, 0.1777], ["B", 0.0249, 0.1896, 0.4255], ["Mg", 0.6309, 0.4416, 0.465], ["O", 0.7751, 0.48, 0.1584], ["O", 0.5684, 0.8614, 0.3588], ["Mg", 0.0524, 0.1049, 0.8571], ["O", 0.3498, 0.3487, 0.1519], ["Mg", 0.9289, 0.8659, 0.1469], ["O", 0.8023, 0.782, 0.0992], ["O", 0.029, 0.9837, 0.5663], ["O", 0.1759, 0.263, 0.0847], ["B", 0.6236, 0.096, 0.8566], ["B", 0.1333, 0.7194, 0.3061], ["O", 0.6342, 0.762, 0.0084], ["O", 0.5641, 0.3138, 0.0323], ["O", 0.1226, 0.1821, 0.4775], ["B", 0.4736, 0.2335, 0.4544], ["B", 0.6797, 0.1994, 0.2025], ["O", 0.343, 0.0432, 0.6019], ["B", 0.8154, 0.0972, 0.5496], ["B", 0.4459, 0.0678, 0.5828], ["O", 0.8046, 0.3556, 0.8577], ["O", 0.561, 0.0264, 0.793], ["O", 0.7815, 0.3788, 0.4771], ["O", 0.776, 0.189, 0.4966], ["O", 0.572, 0.2148, 0.2436], ["Mg", 0.8235, 0.2082, 0.7605], ["Mg", 0.0263, 0.3195, 0.1182], ["O", 0.4355, 0.8838, 0.9207], ["Mg", 0.4732, 0.343, 0.2831], ["O", 0.296, 0.7567, 0.8905], ["B", 0.5601, 0.5737, 0.5828], ["B", 0.0455, 0.4598, 0.6872], ["O", 0.1486, 0.9871, 0.9181], ["Mg", 0.1619, 0.9169, 0.1713], ["Mg", 0.6955, 0.422, 0.742], ["O", 0.3549, 0.3069, 0.8131], ["O", 0.4199, 0.915, 0.2397], ["B", 0.0002, 0.0611, 0.6352], ["O", 0.8544, 0.6474, 0.3922], ["O", 0.8162, 0.9363, 0.3026], ["B", 0.962, 0.64, 0.364], ["B", 0.156, 0.5175, 0.1344], ["O", 0.3302, 0.6167, 0.7602], ["B", 0.7681, 0.2924, 0.5459], ["Mg", 0.3881, 0.512, 0.1116], ["B", 0.8992, 0.315, 0.9089], ["O", 0.9657, 0.1902, 0.1855], ["O", 0.4177, 0.1029, 0.1879], ["O", 0.4712, 0.5006, 0.2424], ["O", 0.7769, 0.9984, 0.5193], ["B", 0.1359, 0.5388, 0.3957], ["O", 0.1834, 0.8058, 0.272], ["O", 0.1543, 0.636, 0.8411], ["B", 0.4355, 0.6542, 0.7408], ["O", 0.0381, 0.0035, 0.2135], ["O", 0.7482, 0.2984, 0.6532], ["O", 0.9268, 0.3641, 0.0039], ["O", 0.6686, 0.5444, 0.983], ["O", 0.5494, 0.5857, 0.4725], ["Mg", 0.6007, 0.8615, 0.8831], ["O", 0.9458, 0.2234, 0.8664], ["O", 0.1838, 0.4546, 0.439], ["O", 0.6559, 0.8819, 0.7129], ["B", 0.5856, 0.9667, 0.6981], ["O", 0.6433, 0.4469, 0.2963], ["O", 0.7382, 0.1088, 0.2687], ["B", 0.4047, 0.7899, 0.8776], ["O", 0.0742, 0.1083, 0.7035], ["Mg", 0.2894, 0.9348, 0.9605], ["O", 0.5787, 0.4485, 0.8406], ["O", 0.5339, 0.9925, 0.6035], ["B", 0.971, 0.0818, 0.1815], ["Mg", 0.1952, 0.0937, 0.5902], ["O", 0.5371, 0.0412, 0.331], ["O", 0.9859, 0.2943, 0.3988], ["O", 0.5639, 0.1505, 0.9339]]}, "structure_after_r2scan": {"lattice_angstrom": [[11.679, -0.08, -0.037], [-0.08, 12.414, 0.123], [-0.037, 0.123, 12.325]], "sites_fractional": [["Mg", 0.9504, 0.4153, 0.4786], ["O", 0.287, 0.3086, 0.6255], ["B", 0.4868, 0.1316, 0.2887], ["Mg", 0.1572, 0.3267, 0.5279], ["O", 0.7597, 0.2986, 0.2313], ["O", 0.474, 0.521, 0.9746], ["B", 0.2579, 0.6821, 0.8031], ["O", 0.0186, 0.3725, 0.6209], ["O", 0.1513, 0.6143, 0.3259], ["O", 0.5943, 0.6225, 0.2355], ["Mg", 0.653, 0.9461, 0.4435], ["Mg", 0.938, 0.9503, 0.4589], ["B", 0.1011, 0.555, 0.7725], ["O", 0.4947, 0.1605, 0.5532], ["O", 0.4843, 0.7473, 0.8002], ["O", 0.6935, 0.1623, 0.094], ["B", 0.2521, 0.2889, 0.0222], ["B", 0.4897, 0.931, 0.3129], ["O", 0.8626, 0.0047, 0.1694], ["O", 0.5138, 0.6469, 0.6444], ["Mg", 0.7784, 0.856, 0.628], ["Mg", 0.8669, 0.2143, 0.339], ["B", 0.5767, 0.5165, 0.9207], ["O", 0.1487, 0.4538, 0.7594], ["Mg", 0.7551, 0.4155, 0.0062], ["Mg", 0.6919, 0.6357, 0.0976], ["B", 0.3226, 0.3048, 0.7216], ["O", 0.9825, 0.718, 0.2825], ["O", 0.2939, 0.9913, 0.0964], ["O", 0.0855, 0.4041, 0.1837], ["B", 0.7221, 0.8206, 0.0426], ["B", 0.726, 0.4067, 0.2243], ["O", 0.5225, 0.3307, 0.4631], ["O", 0.9931, 0.5399, 0.7256], ["B", 0.6214, 0.217, 0.0215], ["O", 0.699, 0.7845, 0.501], ["O", 0.2194, 0.5412, 0.1001], ["O", 0.9639, 0.0992, 0.4136], ["O", 0.8957, 0.116, 0.6544], ["B", 0.8059, 0.7573, 0.4677], ["O", 0.6589, 0.5162, 0.6156], ["O", 0.8983, 0.8009, 0.5175], ["O", 0.9673, 0.5608, 0.3953], ["O", 0.4248, 0.1959, 0.3706], ["O", 0.7457, 0.1257, 0.8636], ["Mg", 0.6021, 0.7069, 0.3742], ["B", 0.0521, 0.9828, 0.9717], ["Mg", 0.4698, 0.357, 0.9201], ["O", 0.0472, 0.8949, 0.0398], ["O", 0.7324, 0.9195, 0.9899], ["Mg", 0.8084, 0.0567, 0.007], ["B", 0.5591, 0.5212, 0.2517], ["B", 0.7937, 0.0137, 0.263], ["O", 0.968, 0.0596, 0.9619], ["B", 0.3709, 0.0101, 0.1768], ["B", 0.0396, 0.1811, 0.4357], ["Mg", 0.6403, 0.4432, 0.4704], ["O", 0.7645, 0.48, 0.1538], ["O", 0.5416, 0.8492, 0.363], ["Mg", 0.0782, 0.1506, 0.8701], ["O", 0.3427, 0.3414, 0.0424], ["Mg", 0.936, 0.8489, 0.158], ["O", 0.7987, 0.772, 0.1132], ["O", 0.0343, 0.9862, 0.5916], ["O", 0.1574, 0.2412, 0.007], ["B", 0.6308, 0.1146, 0.8586], ["B", 0.1058, 0.7017, 0.27], ["O", 0.628, 0.7606, 0.0128], ["O", 0.6058, 0.323, 0.0246], ["O", 0.1437, 0.1744, 0.4853], ["B", 0.48, 0.229, 0.4676], ["B", 0.689, 0.195, 0.2099], ["O", 0.35, 0.0282, 0.6032], ["B", 0.8187, 0.0961, 0.5685], ["B", 0.4558, 0.0594, 0.5857], ["O", 0.8054, 0.3693, 0.8545], ["O", 0.5721, 0.062, 0.7769], ["O", 0.7881, 0.3685, 0.477], ["O", 0.7757, 0.1823, 0.5101], ["O", 0.5754, 0.2103, 0.2478], ["Mg", 0.8349, 0.2221, 0.765], ["Mg", 0.0211, 0.28, 0.1077], ["O", 0.439, 0.8969, 0.9011], ["Mg", 0.4926, 0.3348, 0.3027], ["O", 0.2906, 0.7724, 0.8606], ["B", 0.578, 0.5845, 0.5774], ["B", 0.0456, 0.4403, 0.6975], ["O", 0.1498, 0.0089, 0.9117], ["Mg", 0.1657, 0.9099, 0.1559], ["Mg", 0.7021, 0.4291, 0.7406], ["O", 0.3585, 0.2934, 0.8178], ["O", 0.4025, 0.921, 0.2392], ["B", 0.0086, 0.0686, 0.6566], ["O", 0.8118, 0.6822, 0.3839], ["O", 0.7923, 0.937, 0.3396], ["B", 0.9197, 0.6536, 0.3521], ["B", 0.15, 0.4761, 0.1441], ["O", 0.3339, 0.6356, 0.7348], ["B", 0.7676, 0.2868, 0.5512], ["Mg", 0.378, 0.5025, 0.0934], ["B", 0.9046, 0.3312, 0.9049], ["O", 0.9804, 0.1618, 0.2005], ["O", 0.4111, 0.1095, 0.199], ["O", 0.4563, 0.4735, 0.2298], ["O", 0.7855, 0.9948, 0.5469], ["B", 0.0918, 0.5443, 0.3909], ["O", 0.1622, 0.7688, 0.2094], ["O", 0.1478, 0.6461, 0.8124], ["B", 0.4462, 0.6718, 0.7251], ["O", 0.0458, 0.9757, 0.2397], ["O", 0.7426, 0.2994, 0.656], ["O", 0.9127, 0.348, 0.0132], ["O", 0.6789, 0.5506, 0.9623], ["O", 0.5606, 0.5861, 0.4674], ["Mg", 0.6094, 0.8605, 0.8895], ["O", 0.9733, 0.2685, 0.8451], ["O", 0.1279, 0.464, 0.4512], ["O", 0.6709, 0.9003, 0.7382], ["B", 0.6014, 0.9823, 0.7053], ["O", 0.6377, 0.4387, 0.2973], ["O", 0.7461, 0.1136, 0.2783], ["B", 0.4043, 0.8055, 0.8556], ["O", 0.0918, 0.1176, 0.7147], ["Mg", 0.2976, 0.961, 0.9459], ["O", 0.5717, 0.4515, 0.8304], ["O", 0.551, 0.9858, 0.6032], ["B", 0.9766, 0.0544, 0.2048], ["Mg", 0.1945, 0.0672, 0.5924], ["O", 0.5335, 0.033, 0.3395], ["O", 0.9994, 0.284, 0.4103], ["O", 0.5645, 0.1589, 0.9393]]}, "run_times": ["r²SCAN and HSE06 on the channel's crystal in our DFT code (8 atoms): 8 s on 16 vCPUs (Intel Xeon).", "melt, quench and vibrations of the glass with PET-MAD, 6 runs (131 atoms): 1,390 to 1,945 s each on 4 vCPUs (Intel Xeon).", "r²SCAN relaxation of the glass in our DFT code, 6 runs (131 atoms): 235 to 825 s each on 16 vCPUs (AMD EPYC).", "levels of the glass in our DFT code, once with HSE06 and twice with dielectric-dependent PBE0, 6 runs (131 atoms): 247 to 643 s each on 16 vCPUs (AMD EPYC, Intel Xeon).", "melt and quench of the insulator on the channel with PET-MAD, 10 runs (302 atoms): 1,370 to 2,985 s each on 16 vCPUs (AMD EPYC, Intel Xeon).", "r²SCAN relaxation of the stack in our DFT code, 10 runs (398 atoms): 210 to 527 s each on 16 vCPUs (AMD EPYC, Intel Xeon)."]}